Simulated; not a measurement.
{"formula": "Mo2Al", "space_group": "P-3m1", "property": "relaxed structure and formation energy", "method": {"name": "r²SCAN", "program": "dft", "known_error": "On alloys and other crystals with few anions or none in our tests, it missed measured formation enthalpies by 0.05 eV per atom and volumes by 1.5% on average. Its competing phases and elements may have used any of our builds. Put on one zero, their energies agreed within 0.13 meV per atom in nine of ten, but about one magnetic run in fifty ended in another state."}, "notes": ["A learned potential took the relaxation's first steps, and DFT finished it. No distortion of lower symmetry was looked for, except any that an order of spins or orbitals brings, so the crystal may be unstable against one.", "The hull is built from a list of measured and predicted phases of these elements, in the same method. Most of those were relaxed by a learned potential and then loosely by DFT, which in a few left the potential's cell as it was.", "In our tests the cohesive energies of 22 transition metals missed by 0.4 eV per atom on average, and a compound carries its elements' errors in proportion.", "The states at the Fermi level are averaged over about 0.1 eV.", "The formation energy is relative to bcc Mo and fcc Al."], "values": {"formation_energy_eV_per_atom": -0.186, "energy_above_hull_meV_per_atom": 91, "cohesive_energy_eV_per_atom": 5.14, "band_gap_eV": 0.0, "states_at_fermi_level_per_eV_per_atom": 0.47, "unenhanced_sommerfeld_coefficient_mJ_per_K2_per_mol_of_atoms": 1.1, "density_g_per_cm3": 7.91, "volume_Å3_per_atom": 15.32, "magnetic_order": "none", "dimensions_of_bonding": 3, "is_polar": false, "nearest_neighbours_Å": {"Mo–Mo": 2.64, "Al–Al": 2.71}, "neighbours": {"Mo": "8 Mo (3 at 2.64, 2 at 2.71 and 3 at 3.27 Å) and 6 Al (3 at 2.75 and 3 at 3.06 Å)", "Al": "2 Al at 2.71 Å and 12 Mo (6 at 2.75 and 6 at 3.06 Å)"}, "lowest_mixture_of_other_formulas": [{"formula": "Mo3Al", "space_group": "Pm-3n", "share_of_atoms": 0.825, "formation_energy_eV_per_atom": -0.257, "structure_is_from": "the Materials Project"}, {"formula": "Mo3Al8", "space_group": "C2/m", "share_of_atoms": 0.175, "formation_energy_eV_per_atom": -0.372, "structure_is_from": "the Materials Project"}], "energy_above_that_mixture_meV_per_atom": 91}, "structure": {"cell": {"a": 4.422, "c": 2.714}, "sites": [["Mo", "2d", "1/3", "2/3", 0.3773], ["Al", "1a", 0, 0, 0]], "relaxed_in": "r²SCAN", "before_relaxation": {"source": "a calculated one from the Alexandria database", "space_group": "P-3m1", "cell": {"a": 4.437, "c": 2.732}, "sites": [["Mo", "2d", "1/3", "2/3", 0.3758], ["Al", "1a", 0, 0, 0]]}}, "notes_on_the_results": {"notes": ["Another structure of this formula, one built by analogy in space group I4/mmm, lies 17 meV per atom above the crystal.", "No lower state came from starting with parallel spins."]}, "run_times": {"relaxation_and_ground_state": ["The learned potential PET-MAD, first guess at the structure, which DFT may not use (3 atoms): 10 s on 4 vCPUs (Intel Xeon).", "r²SCAN single point, 4 runs (3 atoms): from 3 s (243 k-points, spin-polarised) to 9 s (832 k-points, spin-polarised, light settings) on 4 vCPUs (Intel Xeon), summing to 20 s.", "r²SCAN relaxation (3 atoms, 1,050 k-points, 7 steps): 6 s on 4 vCPUs (Intel Xeon 6975P-C).", "r²SCAN relaxation (3 atoms, 4,608 k-points, 5 steps): 10 s on 16 vCPUs (AMD EPYC).", "r²SCAN single point with band energies (3 atoms, 1,050 k-points, bands at 449 k-points): 7 s on 4 vCPUs (Intel Xeon 6975P-C).", "Together these used 5.5 vCPU-minutes."]}}